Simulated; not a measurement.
{"material": "amorphous Si₀.₇Y₀.₃O₁.₈₅ on InAlAs₂", "family": "amorphous insulators on silicon, germanium and other cubic channels", "design": {"channel": "InAlAs2", "host": "Si", "guest": "Y", "share": 0.3, "nitrogen": 0}, "what": "one cell of amorphous Si₀.₇Y₀.₃O₁.₈₅", "formula": "Y12O74Si28", "method": "Quenched from the melt with the learned potential PET-MAD, which also gave the vibrations, and relaxed with its cell in r²SCAN (our DFT code). The gap with vibrations is from one snapshot, so its difference from the gap at rest is noisy. A gap is at Γ. It passes over one filled level for every 20 anions, and up to as many empty ones that are spread over fewer than ten atoms. The optical permittivity is from r²SCAN in VASP.", "check_against_measurements": {"summary": "This method failed its check, against internal photoemission from one group on 12 channels and photoemission from seven groups on silicon. Between channels, a change in the insulator's conduction edge over the channel's valence edge was 0.68 eV off (root mean square), where 0.5 was allowed and predicting no change gives 0.70. A change of insulator was 0.69 eV off for electrons, against 0.64, and 0.87 for holes, against 0.92. Without silica, both were about twice as far off as predicting no change. Against internal photoemission, the conduction edges of insulators other than silica lay 0.5 eV too low on silicon, on average, and 0.5 eV too high on germanium. Barriers for holes were 0.7 eV too high on average, and Al₂O₃'s and HfO₂'s on silicon 0.9 to 2.3 eV too high. Nine of the alloy channels weren't compared, SiGe among them. The channel's gap, which the barrier for electrons subtracts, is unchecked, as are the density, the permittivity and the bonds.", "properties": {}}, "caveats": ["By our own rule, a cell is partly crystallised if its cations' strongest Bragg peak is over half a perfect crystal's. Glassy ones have 0.15 to 0.4 of it, and some lie between.", "The hybrid's gaps of these glasses can miss those of real films by about 2 eV either way. Silica's is 9.9 eV against a measured 8.9 (Afanas'ev and Stesmans, 2000)."], "quench_ps": 13.8, "partly_crystallised": false, "density_g_cm3": 3.176, "optical_permittivity_zz": 2.61, "gap_ev": {"r2scan": 5.134, "hse06": 6.239, "dielectric_dependent_pbe0": 8.321, "dielectric_dependent_pbe0_with_vibrations": 7.911}, "cations": {"Si": {"anions_around": 4.0, "median_bond_angstrom": 1.624}, "Y": {"anions_around": 6.5, "median_bond_angstrom": 2.333}}, "largest_force_left_ev_angstrom": 0.063, "structure_from_learned_potential": {"lattice_angstrom": [[11.66, 0.0, 0.0], [0.0, 11.66, 0.0], [0.0, 0.0, 11.66]], "sites_fractional": [["O", 0.2769, 0.4584, 0.5589], ["O", 0.4394, 0.1153, 0.4012], ["O", 0.8651, 0.7168, 0.5926], ["O", 0.8749, 0.2712, 0.9983], ["Si", 0.5941, 0.5296, 0.6837], ["Si", 0.6422, 0.7857, 0.4459], ["Si", 0.9902, 0.1469, 0.7046], ["Si", 0.0975, 0.2412, 0.4656], ["O", 0.1921, 0.4176, 0.0401], ["O", 0.8891, 0.5841, 0.3717], ["O", 0.56, 0.8324, 0.7864], ["Si", 0.6214, 0.1377, 0.9649], ["O", 0.3074, 0.831, 0.4392], ["O", 0.667, 0.257, 0.9106], ["O", 0.2076, 0.9586, 0.5997], ["Y", 0.9058, 0.4988, 0.539], ["Si", 0.7847, 0.2128, 0.5932], ["O", 0.0025, 0.0084, 0.6814], ["O", 0.7731, 0.649, 0.1803], ["Si", 0.0672, 0.4782, 0.0727], ["O", 0.0294, 0.1554, 0.1144], ["Si", 0.8549, 0.9074, 0.1282], ["O", 0.6391, 0.0304, 0.8889], ["Si", 0.5407, 0.2839, 0.68], ["O", 0.3825, 0.9173, 0.2306], ["O", 0.6, 0.3983, 0.7268], ["Si", 0.2937, 0.4611, 0.9535], ["O", 0.1986, 0.5562, 0.3555], ["O", 0.9996, 0.3828, 0.1482], ["O", 0.9269, 0.5801, 0.7474], ["O", 0.3772, 0.724, 0.8512], ["O", 0.1832, 0.8144, 0.2398], ["O", 0.7349, 0.888, 0.4404], ["Si", 0.1981, 0.9166, 0.4669], ["O", 0.4189, 0.4432, 0.3844], ["O", 0.551, 0.6038, 0.79], ["O", 0.0326, 0.4056, 0.7471], ["O", 0.8118, 0.4188, 0.851], ["O", 0.6717, 0.1245, 0.0948], ["Si", 0.612, 0.8764, 0.666], ["Y", 0.3614, 0.5316, 0.2372], ["Y", 0.733, 0.8744, 0.9103], ["O", 0.5487, 0.325, 0.1932], ["Y", 0.6033, 0.7229, 0.1585], ["O", 0.4181, 0.7021, 0.273], ["O", 0.0328, 0.1645, 0.3761], ["O", 0.0786, 0.7983, 0.6904], ["O", 0.7272, 0.5624, 0.6514], ["Y", 0.0566, 0.0177, 0.2588], ["O", 0.5344, 0.9722, 0.6104], ["Y", 0.1885, 0.306, 0.7412], ["Si", 0.1236, 0.9261, 0.7086], ["Y", 0.6128, 0.0557, 0.4724], ["O", 0.3336, 0.5813, 0.017], ["O", 0.835, 0.2419, 0.2132], ["O", 0.067, 0.2122, 0.603], ["O", 0.7239, 0.8639, 0.1118], ["Si", 0.4146, 0.4383, 0.5193], ["Si", 0.3061, 0.1436, 0.375], ["O", 0.9527, 0.8456, 0.2058], ["Y", 0.1219, 0.6287, 0.7416], ["Si", 0.4021, 0.8236, 0.3368], ["O", 0.4804, 0.1609, 0.996], ["Si", 0.7544, 0.1295, 0.2099], ["O", 0.6093, 0.7614, 0.579], ["O", 0.6717, 0.6707, 0.3737], ["O", 0.9996, 0.4983, 0.9509], ["Y", 0.1317, 0.0829, 0.962], ["O", 0.1977, 0.9948, 0.1148], ["O", 0.3122, 0.8054, 0.0489], ["O", 0.2505, 0.4684, 0.8219], ["Si", 0.7686, 0.5885, 0.3017], ["Si", 0.6281, 0.4349, 0.1753], ["O", 0.71, 0.4209, 0.0605], ["O", 0.8471, 0.0254, 0.2121], ["Si", 0.2658, 0.8817, 0.1546], ["O", 0.4016, 0.3716, 0.9609], ["O", 0.4477, 0.3158, 0.5805], ["O", 0.238, 0.227, 0.4669], ["O", 0.8951, 0.9388, 0.9995], ["Si", 0.5161, 0.7208, 0.8546], ["Si", 0.9403, 0.4642, 0.8317], ["Y", 0.0465, 0.6982, 0.2834], ["Si", 0.8133, 0.6631, 0.7082], ["Si", 0.1676, 0.4961, 0.4746], ["Si", 0.94, 0.2605, 0.1221], ["O", 0.0659, 0.8819, 0.4345], ["O", 0.6414, 0.2055, 0.6214], ["O", 0.8216, 0.336, 0.5462], ["O", 0.7448, 0.9117, 0.6919], ["Si", 0.763, 0.3446, 0.959], ["O", 0.7996, 0.0987, 0.5164], ["O", 0.7105, 0.4619, 0.2876], ["Si", 0.4042, 0.2415, 0.9088], ["O", 0.5738, 0.7391, 0.9776], ["O", 0.463, 0.2294, 0.7821], ["O", 0.8594, 0.1871, 0.7105], ["O", 0.5012, 0.532, 0.5791], ["O", 0.0789, 0.3824, 0.4603], ["Si", 0.2889, 0.7055, 0.9571], ["O", 0.3065, 0.1927, 0.2469], ["O", 0.0845, 0.5926, 0.1424], ["O", 0.6551, 0.1229, 0.303], ["O", 0.7732, 0.7185, 0.8224], ["Y", 0.8801, 0.9038, 0.5603], ["O", 0.1648, 0.6882, 0.9073], ["O", 0.2717, 0.2053, 0.8921], ["Y", 0.487, 0.1612, 0.2094], ["O", 0.5333, 0.8527, 0.3809], ["O", 0.0862, 0.575, 0.5547], ["O", 0.0601, 0.1841, 0.8163], ["O", 0.2237, 0.0259, 0.3797], ["O", 0.1701, 0.9627, 0.8301], ["O", 0.5406, 0.5425, 0.1602]]}, "structure_after_r2scan": {"lattice_angstrom": [[11.276, 0.139, -0.07], [0.139, 12.367, -0.058], [-0.07, -0.058, 11.389]], "sites_fractional": [["O", 0.2789, 0.4526, 0.5535], ["O", 0.4421, 0.1167, 0.3885], ["O", 0.894, 0.7251, 0.6361], ["O", 0.8789, 0.2751, 0.0048], ["Si", 0.5965, 0.5313, 0.6733], ["Si", 0.6511, 0.7907, 0.4422], ["Si", 0.9991, 0.1596, 0.7126], ["Si", 0.0986, 0.2424, 0.4631], ["O", 0.2234, 0.4175, 0.0649], ["O", 0.888, 0.5723, 0.3991], ["O", 0.5439, 0.8261, 0.7824], ["Si", 0.6295, 0.1428, 0.955], ["O", 0.3106, 0.8392, 0.44], ["O", 0.6753, 0.2556, 0.9015], ["O", 0.2276, 0.9775, 0.6018], ["Y", 0.9019, 0.4601, 0.5524], ["Si", 0.7835, 0.2001, 0.5915], ["O", 0.0144, 0.0302, 0.6857], ["O", 0.807, 0.6431, 0.1949], ["Si", 0.0828, 0.4544, 0.0832], ["O", 0.0365, 0.1496, 0.1137], ["Si", 0.8459, 0.8991, 0.1336], ["O", 0.6419, 0.034, 0.8876], ["Si", 0.5438, 0.2984, 0.66], ["O", 0.3665, 0.8997, 0.222], ["O", 0.6105, 0.4045, 0.7078], ["Si", 0.3062, 0.4654, 0.9596], ["O", 0.1732, 0.5627, 0.3662], ["O", 0.0208, 0.363, 0.1613], ["O", 0.9252, 0.5786, 0.7796], ["O", 0.3638, 0.7113, 0.8325], ["O", 0.1905, 0.7604, 0.2241], ["O", 0.7531, 0.8788, 0.4462], ["Si", 0.2058, 0.9299, 0.4699], ["O", 0.4024, 0.4677, 0.3628], ["O", 0.5502, 0.6028, 0.7813], ["O", 0.0001, 0.3927, 0.7314], ["O", 0.8049, 0.4259, 0.8654], ["O", 0.6764, 0.1353, 0.0911], ["Si", 0.607, 0.8715, 0.6662], ["Y", 0.3232, 0.5714, 0.233], ["Y", 0.715, 0.8705, 0.9132], ["O", 0.5444, 0.3328, 0.2113], ["Y", 0.6066, 0.7064, 0.1564], ["O", 0.4334, 0.7071, 0.2801], ["O", 0.0262, 0.1665, 0.379], ["O", 0.0827, 0.8408, 0.6846], ["O", 0.7358, 0.5669, 0.6464], ["Y", 0.0433, 0.0176, 0.2676], ["O", 0.5323, 0.9659, 0.6073], ["Y", 0.1833, 0.3218, 0.7495], ["Si", 0.1403, 0.9555, 0.7126], ["Y", 0.6109, 0.0456, 0.4684], ["O", 0.3248, 0.589, 0.0119], ["O", 0.8455, 0.2313, 0.221], ["O", 0.0774, 0.2181, 0.6063], ["O", 0.7116, 0.8541, 0.1274], ["Si", 0.416, 0.4476, 0.4983], ["Si", 0.3037, 0.1371, 0.3567], ["O", 0.9482, 0.8459, 0.217], ["Y", 0.0834, 0.6746, 0.7187], ["Si", 0.4063, 0.8258, 0.334], ["O", 0.4871, 0.1771, 0.9835], ["Si", 0.7603, 0.1293, 0.2096], ["O", 0.6129, 0.7643, 0.5755], ["O", 0.6742, 0.679, 0.3689], ["O", 0.0213, 0.4571, 0.9536], ["Y", 0.1672, 0.0972, 0.9792], ["O", 0.1672, 0.9624, 0.1215], ["O", 0.299, 0.8014, 0.0283], ["O", 0.2468, 0.464, 0.8317], ["Si", 0.7727, 0.5862, 0.3152], ["Si", 0.6148, 0.4388, 0.183], ["O", 0.7012, 0.4108, 0.0697], ["O", 0.8442, 0.0211, 0.2053], ["Si", 0.2479, 0.8552, 0.1481], ["O", 0.4258, 0.3871, 0.9567], ["O", 0.4659, 0.3299, 0.5449], ["O", 0.2413, 0.2267, 0.4451], ["O", 0.8795, 0.917, 0.9993], ["Si", 0.5075, 0.7145, 0.8456], ["Si", 0.9391, 0.4578, 0.8386], ["Y", 0.0173, 0.6827, 0.2659], ["Si", 0.8143, 0.6584, 0.7251], ["Si", 0.1584, 0.4908, 0.4803], ["Si", 0.9502, 0.254, 0.1275], ["O", 0.0684, 0.9027, 0.4405], ["O", 0.6376, 0.2032, 0.6201], ["O", 0.8177, 0.3107, 0.5304], ["O", 0.7414, 0.9028, 0.7052], ["Si", 0.7612, 0.3435, 0.9647], ["O", 0.7988, 0.0838, 0.5272], ["O", 0.7027, 0.4745, 0.2945], ["Si", 0.4152, 0.2654, 0.9012], ["O", 0.5585, 0.7336, 0.9761], ["O", 0.454, 0.26, 0.7629], ["O", 0.8611, 0.1916, 0.714], ["O", 0.5036, 0.5359, 0.5634], ["O", 0.0768, 0.3775, 0.4606], ["Si", 0.2738, 0.7007, 0.9415], ["O", 0.301, 0.1676, 0.2195], ["O", 0.0854, 0.5693, 0.144], ["O", 0.6596, 0.1244, 0.3046], ["O", 0.754, 0.7131, 0.8329], ["Y", 0.8927, 0.9056, 0.5831], ["O", 0.1432, 0.6872, 0.8943], ["O", 0.2787, 0.2314, 0.8998], ["Y", 0.4944, 0.177, 0.2028], ["O", 0.541, 0.8621, 0.3764], ["O", 0.0766, 0.5536, 0.5753], ["O", 0.0699, 0.1921, 0.8293], ["O", 0.2264, 0.0268, 0.3742], ["O", 0.1915, 0.9845, 0.8379], ["O", 0.5303, 0.5426, 0.1541]]}, "run_times": ["r²SCAN and HSE06 on the channel's crystal in our DFT code (8 atoms): 322 s on 16 vCPUs (Intel Xeon).", "melt, quench and vibrations of the glass with PET-MAD, 6 runs (114 atoms): 1,018 to 1,078 s each on 4 vCPUs (Intel Xeon).", "r²SCAN relaxation of the glass in our DFT code, 6 runs (114 atoms): 362 to 572 s each on 16 vCPUs (AMD EPYC, Intel Xeon).", "levels of the glass in our DFT code, once with HSE06 and twice with dielectric-dependent PBE0, 6 runs (114 atoms): 192 to 746 s each on 16 vCPUs (AMD EPYC, Intel Xeon).", "melt and quench of the insulator on the channel with PET-MAD, 10 runs (251 atoms): 737 to 5,309 s each on 16 vCPUs (AMD EPYC, Intel Xeon).", "r²SCAN relaxation of the stack in our DFT code, 10 runs (251 atoms): 177 to 470 s each on 16 vCPUs (AMD EPYC, Intel Xeon)."]}